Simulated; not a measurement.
{"fragment": "Mo(CH3C(CH2)(CH3)N)", "formula": "MoC4H8N", "face": "β-Mo₂N(001)", "about": "Part of a network of reactions for the thermal atomic layer deposition of Mo2N on itself. The slab was cut from the crystal at rev-vdW-DF2's lattice (a = 4.244, c = 7.987 Å), and is 10.3 Å thick, with its lowest 67% of atoms held and Mo and N outermost. In rev-vdW-DF2 it had the lowest surface energy of 12 endings with the film's own formula, of 8 low-index faces that aren't polar, each in its smallest cell. In rev-vdW-DF2's tests of this slab with Cl, CO and an adatom, a finer k-mesh than the energies' moved an energy of adsorption by up to 0.03 eV (1.3%), a wider cell (where the site was the same) by 0.01 eV (0.4%), and more held layers by 0.01 eV (0.6%), where the percentages are of those energies' mean size. In rev-vdW-DF2 3.5% of the bulk crystal's phonon modes are imaginary, down to 125i cm⁻¹, so it may distort, though this slab didn't. By that functional's static energies this ending would take up more N wherever the film is stable, so a lone fragment here binds to a face that would probably be partly covered. Vibrations are taken on a rigid slab, so by the reduced mass the stretch of a bond to one of its N, other than H's, can be a quarter or more too low. The film is taken to be this form of the crystal, though it may grow in another, or be amorphous.", "method": "Plane-wave PAW DFT. rev-vdW-DF2 made the structures and vibrations, from starts that learned potentials proposed, and r²SCAN+rVV10, optB88-vdW and RPBE are single points on those structures. optB88-vdW is close kin to rev-vdW-DF2, so their agreement shows little, and RPBE has no dispersion, so it binds large fragments too weakly. A star marks what is adsorbed. Each fragment is alone in its cell on a clean face, where a film that grows is crowded and rough. Energies are electronic, with no zero-point energy unless they say so. The slab is Mo72N36, with its lowest 72 atoms held, in a cell of 1.08 nm² by 27.5 Å, with a dipole correction. Its k-mesh is 2×2 shifted for structures and 3×3 shifted for energies, which are extrapolated from a Gaussian smearing of 0.2 eV. Each energy had a search for lower electronic states. rev-vdW-DF2's also tested for a magnet, and the other methods have spin only where it found one. Free molecules and solids were relaxed in rev-vdW-DF2 too, in cells and meshes of their own, and each method has one cutoff for them and the slab. Atoms count as bonded within 1.22 times the sum of their covalent radii plus 0.1 Å, and hollows of different stacking aren't told apart. Wavenumbers are with the slab held still, so by the reduced mass the stretch of a bond to one of its atoms is too low, by up to about half where that atom is much the lighter.", "search": "The learned potential PET-MAD relaxed 112 starts, which were made by docking it at random sites. It then tried 96 changes to the lowest. Another learned potential relaxed 144 more starts. DFT relaxed 5 of the proposed structures.", "known_errors": ["Against 9 binding energies of H, O and small molecules on Ru, Rh and Ir, derived from measurements, the mean absolute error was 0.33 eV (29% of the mean size) in rev-vdW-DF2, 0.49 (43%) in r²SCAN+rVV10, 0.33 (29%) in optB88-vdW and 0.29 (25%) in RPBE. In rev-vdW-DF2, all of them were too strong. RPBE's error is mostly that of NH₃ and two alkanes, which it binds too weakly or not at all. In rev-vdW-DF2, 7 differences between them of over 0.2 eV (0.61 on average) were 25% off, and 100% had the right sign. So rev-vdW-DF2 missed our pass mark (0.2 eV and 25%, with differences under 50% off and 85% right in sign). Trends between faces are barely tested. No measured case had a halogen, a precursor or a large ligand, or was on Mo or a compound.", "In all 26 whole reactions that were checked against tabulated enthalpies (of metal halides, carbonyls and RuO₄), all four methods put the way from the gaseous precursor to the film too far uphill, by a mean 1.6 to 1.9 eV a molecule (47% to 57% of the mean size). Their spread doesn't show this error, and how it's shared among the steps is unknown.", "A random 75 early fragments were searched again, about three times as hard and from another seed. In rev-vdW-DF2 that found a state over 0.1 eV lower (3% of a mean formation energy) in 6 of them, by at most 0.8 eV. The larger ones among them had had about 50 to 65 starts on PET-MAD, where later ones have 112."], "first_starts_that_became_something_else_on_PET-MAD": {"Mo(cyclo[C(CH3)2CH2N])*": 7}, "formation_energy_eV": {"reaction": "Mo(solid) + 4 CH4(g) + NH3(g) → Mo(CH3C(CH2)(CH3)N)* + 5.5 H2(g)", "rev-vdW-DF2": 3.59, "r²SCAN+rVV10": 4.0, "optB88-vdW": 3.4, "RPBE": 5.52, "range": "2.12 eV, 51% of their mean size (0.60 eV without RPBE)", "signs": "agree"}, "in_rev-vdW-DF2": {"bonded": "Mo to 4 Mo; C to 1 Mo; N to 1 Mo", "bonds_to_the_slab_Å": {"Mo1–Mo(s)": [2.6, 2.62, 2.67, 2.77], "C2–Mo(s)": [2.23], "N14–Mo(s)": [2.03]}, "own_bonds_Å": {"C2–C5": 1.55, "C5–C6": 1.54, "C5–C10": 1.54, "Mo1–N14": 1.89, "C5–N14": 1.48}, "bader_charge_e": -0.68, "bader_charges_e": {"Mo1": 0.44, "C2": -0.31, "C5": 0.35, "C6": 0.02, "C10": 0.02, "N14": -1.08}, "work_function_eV": {"clean": 4.15, "with_it": 3.87}, "d_band_centre_of_the_bonded_atoms_when_clean_eV": -0.31, "largest_move_of_a_slab_atom_Å": 0.21, "wavenumbers_cm-1": "66 102 114 128 160 172 228 244 258 286 312 382 447 489 530 576 619 784 877 900 955 969 1022 1032 1123 1144 1193 1299 1342 1371 1409 1414 1436 1441 2797 2880 2924 2934 2964 2989 3008 3014", "poses_and_their_eV_above_it_on_the_structures_mesh": [["Mo to 4 Mo; C to 1 Mo; N to 1 Mo", 0.0], ["Mo to 4 Mo; C to 1 Mo; N to 1 Mo", 0.09], ["Mo to 4 Mo; N to 1 Mo", 0.11], ["Mo to 4 Mo and 1 N; C to 2 Mo; H to 1 Mo; N to 2 Mo", 0.16], ["Mo to 4 Mo; C to 1 Mo; N to 1 Mo", 0.24]], "structure_Å": "Mo1 0.00 0.00 1.43; C2 -3.91 -1.46 2.02; H3 -4.61 -2.13 2.56; H4 -4.20 -0.43 2.29; C5 -2.49 -1.72 2.59; C6 -2.24 -3.23 2.77; H7 -2.91 -3.65 3.54; H8 -1.20 -3.43 3.06; H9 -2.47 -3.76 1.82; C10 -2.32 -1.03 3.96; H11 -2.43 0.06 3.84; H12 -3.08 -1.37 4.67; H13 -1.32 -1.24 4.38; N14 -1.43 -1.21 1.70; Mo(s) 1.58 1.54 -0.24; Mo(s) -1.42 -1.42 -0.32; Mo(s) 1.50 -1.38 -0.22; Mo(s) -1.30 1.52 -0.23; Mo(s) -4.37 -1.50 -0.16"}, "run_times": ["a search for a fragment's poses with the learned potential PET-MAD (122 atoms): 1,037 s on 16 vCPUs (AMD EPYC).", "relaxations with a learned potential, and not DFT (122 atoms): 27 s on one shared H100.", "rev-vdW-DF2 relaxation of a slab, 6 runs (108 to 122 atoms): 56 to 893 s each on 16 vCPUs (AMD EPYC, Intel Xeon).", "rev-vdW-DF2 single point on a slab, with a search for lower electronic states, 3 runs (108 to 122 atoms): 31 to 1,487 s each on 16 vCPUs (AMD EPYC, Intel Xeon).", "r²SCAN+rVV10 single point on a slab, with a search for lower electronic states, 2 runs (108 to 122 atoms): 227 to 494 s each on 16 vCPUs (AMD EPYC, Intel Xeon).", "optB88-vdW single point on a slab, with a search for lower electronic states, 2 runs (108 to 122 atoms): 89 to 95 s each on 16 vCPUs (AMD EPYC, Intel Xeon).", "RPBE single point on a slab, with a search for lower electronic states, 2 runs (108 to 122 atoms): 78 to 122 s each on 16 vCPUs (AMD EPYC, Intel Xeon).", "rev-vdW-DF2 force constants of an adsorbate by finite differences in the DFT code, 3 runs (122 atoms): 604 to 1,242 s each on 16 vCPUs (AMD EPYC, Intel Xeon)."]}